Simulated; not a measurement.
{"formula": "LiBr·H2O", "space_group": "Cmcm", "property": "band gap under pressure", "method": {"name": "r²SCAN, from cells of slightly less and more volume with the shape and atoms relaxed, at 0 K", "program": "dft", "known_error": "In our tests of r²SCAN on nine mostly stiff crystals without moments, the gap's dE/d ln V was on average 1.0 eV from the measured one and its dE/dP 7 meV per GPa, though a soft crystal's error per GPa can be many times that."}, "notes": ["The remaining notes are on the crystal's structure and ground state.", "The gap in r²SCAN is typically 20 to 30% too narrow, by our tests."], "values": {"gap_slope_with_pressure_meV_per_GPa": 142, "gap_slope_with_log_volume_eV": -3.64, "least_direct_gap_slope_with_log_volume_eV": -3.84, "hydrostatic_bulk_modulus_GPa": 25.6}, "structure": {"cell": {"a": 8.062, "b": 7.97, "c": 7.898}, "sites": [["Li", "4a", 0, 0, 0], ["Li", "4c", 0, 0.3068, 0.25], ["O", "8f", 0, 0.2573, -0.0013], ["H", "16h", 0.0946, 0.3056, 0.5614], ["Br", "8g", 0.2432, 0.0258, 0.25]], "relaxed_in": "r²SCAN", "starting_structure": "a measured one from the Crystallography Open Database"}, "ground_state": {"method": "r²SCAN", "program": "dft", "energy_above_hull_meV_per_atom": 0, "band_gap_eV": 5.13, "magnetic_order": "none"}, "notes_on_the_results": {"notes": ["With 2% less and more volume (steps of 0.02 in ln V), and the shape and atoms relaxed, the pressure changes by +0.53 and −0.49 GPa, which is a bulk modulus of 25.6 GPa. Each 1% of volume changes a by 0.33%, b by 0.38% and c by 0.30%.", "The r²SCAN gap changes by +75 meV when squeezed and by −71 meV when stretched, so dE/d ln V is −3.64 eV and dE/dP is 142.0 meV per GPa.", "The least direct gap changes by +80 meV when squeezed and by −74 meV when stretched, so its dE/d ln V is −3.84 eV and its dE/dP is 149.9 meV per GPa."]}, "run_times": {"this_property": ["r²SCAN relaxation in a fixed cell, 8 runs (20 atoms, 150 k-points): from 9 s (4 steps) to 14 s (5 steps) on 16 vCPUs (AMD EPYC), summing to 88 s.", "r²SCAN single point with band energies, 3 runs (20 atoms, 32 k-points, bands at 42 k-points): 5 to 8 s each on 16 vCPUs (AMD EPYC), summing to 19 s.", "Together these used 29 vCPU-minutes."]}}